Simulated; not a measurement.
{"formula": "LaOBr", "space_group": "P4/nmm", "property": "relaxed structure and ground state", "method": {"name": "revPBE", "program": "dft", "in_general": "The crystal is relaxed with density functional theory in a plane-wave PAW code, using revPBE, a GGA functional, with spin. DFT starts from a learned potential's guess (PET-MAD or PET-OMat) where that lies near the starting structure, and from the starting structure too where the guess goes far. A few collinear magnetic orders are tried wherever a moment survives, and the relaxation keeps the starting symmetry unless such an order lowers it. All this is at 0 K, for perfectly ordered crystals, without zero-point energy, spin–orbit coupling, a Hubbard U or long-range dispersion forces."}, "structure": {"origin_choice": 2, "cell": {"a": 4.11, "c": 11.013}, "sites": [["La", "2c", 0.25, 0.25, 0.1118], ["O", "2a", 0.75, 0.25, 0], ["Br", "2c", 0.25, 0.25, 0.735]], "relaxed_in": "revPBE", "starting_structure": "a measured one from the Crystallography Open Database", "before_relaxation": {"space_group": "P4/nmm", "origin_choice": 2, "cell": {"a": 4.159, "c": 7.392}, "sites": [["La", "2c", 0.25, 0.25, 0.1622], ["O", "2a", 0.75, 0.25, 0], ["Br", "2c", 0.25, 0.25, 0.6349]]}}, "values": {"volume_Å3_per_atom": 31.01, "density_g_per_cm3": 4.19, "formation_energy_eV_per_atom": -2.897, "band_gap_eV": 4.06, "least_direct_gap_eV": 4.06, "magnetic_order": "none"}, "measured": ["Measured at an unlisted temperature: a = 4.159 Å and c = 7.392 Å (Haeuseler and Jung, Materials Research Bulletin 21, 1291, 1986; COD 1530049). The relaxed volume is 45.5% larger. In the measured cell, the relaxed fractional coordinates put the farthest atom 0.74 Å from its measured place."], "notes_on_the_results": {"notes": ["Relaxed LaOBr: space group P4/nmm, 6 atoms in the primitive cell, 31.01 Å³ per atom, 4.19 g/cm³", "Neighbours: La has 4 O at 2.40 Å and 4 Br at 3.36 Å [1 more Br at 4.15 Å]. O has 4 La at 2.40 Å. Br has 4 La at 3.36 Å. The shortest La–La distance is 3.81 Å.", "The strongest bonds, judged by their lengths, form layers, and the shortest contact between those is Br–Br at 5.94 Å.", "DFT ends in this structure from a learned potential's guess, which lay near the starting structure.", "Formation energy: −2.897 eV per atom, from double hcp La (space group P6_3/mmc), O₂ molecules and solid Br₂ (space group Cmce).", "Magnetism: no moments survive from a start with parallel spins.", "Band gap (revPBE): 4.06 eV, direct, at Γ."]}, "run_times": {"this_calculation": ["revPBE single point (6 atoms, 64 k-points, spin-polarised): 7 s on 4 vCPUs (Intel Xeon).", "revPBE relaxation, 3 runs (6 atoms): from 6 s (196 k-points, 2 steps) to 14 s (50 k-points, 2 steps) on 4 vCPUs, summing to 32 s.", "revPBE single point with band energies, 2 runs (6 atoms, 50 k-points): 4 s (bands at 3 k-points) and 5 s (bands at 58 k-points) on 4 vCPUs.", "Together these used 3.2 vCPU-minutes."]}}